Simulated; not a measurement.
{"formula": "Ti2C", "space_group": "Fd-3m", "property": "surface energy and work function", "of": {"face": "(1 1 0)", "terminations": ["Ti (out of Ti2C), with Ti2C at 1.45 Å and Ti2C at 2.97 Å beneath it as cut", "TiC (out of Ti2C), with Ti2C at 1.49 Å and Ti2C at 3.01 Å beneath it as cut"]}, "method": {"name": "r²SCAN on a slab", "program": "dft", "known_error": "In our r²SCAN tests, work functions were 0.2 eV too low on average and up to 0.7 (37 faces of 16 crystals), and five elements' mean surface energies within 21% of measurement; compounds' are untested."}, "notes": ["The surface stress is rough: in our test on one face of a metal, it went from 0.8 to 1.9 N/m with the mesh and the thickness.", "The cut shares one plane's atoms unevenly between the two sides, and a face that ends in a whole plane can have very different values.", "The cut breaks 45.7 Ti–Ti (3.05 to 3.20 Å) and 11.4 Ti–C (2.10 Å) bonds per nm², for the two new faces together.", "The slab's two sides differ, so its energy and stress are their means, and any pair of numbers is in the order of the terminations.", "The slab is bare and stoichiometric. A learned potential (PET-OMat) chose its cut and starting positions, from which r²SCAN relaxed it, with its middle held. A reconstruction may have been missed, and no other thickness was tried."], "structure": {"origin_choice": 2, "cell": {"a": 8.621}, "sites": [["Ti", "32e", 0.2437, 0.2437, 0.2437], ["C", "16c", 0, 0, 0]], "relaxed_in": "r²SCAN", "starting_structure": "a calculated one from the Materials Project", "slab": {"atoms": 48, "thickness_A": 12.2, "surface_cell": {"a": 6.1, "b": 8.62, "gamma": 90.0}}}, "values": {"mean_surface_energy_J_per_m2": 3.03, "work_function_eV": [3.56, 3.96], "mean_tensile_surface_stress_averaged_over_directions_N_per_m": 1.1, "outer_atoms_move_out_from_slab_middle_A": [{"Ti": -0.12}, {"Ti": -0.11, "C": -0.07}]}, "ground_state": {"method": "r²SCAN", "program": "dft", "energy_above_hull_meV_per_atom": 5, "magnetic_order": "none"}, "notes_on_the_results": {"notes": ["Another cut of this face gives 3.12 J/m², as the mean of its two sides.", "Another cut of this face gives 3.03 J/m²."]}, "run_times": {"this_property": ["The learned potential PET-OMat, screening and relaxations of candidate slabs, 3 runs (at most 112 atoms): from 39 s (1 face) to 3.3 min (8 faces) on 16 vCPUs (Intel Xeon), summing to 5.9 min.", "r²SCAN relaxation in a fixed cell, 6 runs (cell with vacuum): from 68 s (36 atoms, 36 k-points, 5 steps) to 8.0 min (72 atoms, 24 k-points, 5 steps) on 16 vCPUs (AMD EPYC), summing to 28 min.", "r²SCAN single point, 7 runs: from 25 s (36 atoms, 81 k-points, cell with vacuum) to 2.9 min (48 atoms, 63 k-points, cell with vacuum) on 16 vCPUs, summing to 10 min.", "r²SCAN single point, 3 runs (12 atoms): from 35 s (1,134 k-points) to 2.5 min (1,386 k-points) on 4 vCPUs, summing to 4.5 min.", "Together these used 12 vCPU-hours.", "These runs were for 6 cuts of its faces together."]}}